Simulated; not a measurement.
{"formula": "Lu3Ir2Hg", "space_group": "P4/mmm", "property": "plasma frequency and Fermi velocity", "method": {"name": "r²SCAN", "program": "The DFT code and BoltzTraP2 26.3.1", "known_error": "In our tests on 28 metals, its plasma frequencies missed the measured ones by 13% in the median and were mostly too high, most of all in the magnets Fe and FeSn, at 1.7 and 2.6 times the measured."}, "notes": ["BoltzTraP2 interpolated the bands from 240 irreducible k-points. The sums over the Fermi surface are at 300 K, without spin–orbit coupling. The plasma frequency is Drude's, unscreened. All electrons are taken to have one mean free path λ, which isn't calculated. Correlations that make electrons heavier are left out.", "These are the figures of the magnetic order that is given, and can change much with that order."], "caution": "The crystal's structure or ground state is in some doubt; see the notes after the results.", "structure": {"cell": {"a": 3.346, "c": 10.852}, "sites": [["Lu", "1a", 0, 0, 0], ["Lu", "2g", 0, 0, 0.3083], ["Ir", "2h", 0.5, 0.5, 0.1585], ["Hg", "1d", 0.5, 0.5, 0.5]], "relaxed_in": "r²SCAN", "starting_structure": "a calculated one from the Alexandria database"}, "values": {"plasma_frequency_eV": 4.69, "rms_fermi_velocity_1e5_m_per_s": 6.25, "resistivity_times_mean_free_path_1e-16_ohm_m2": 15.6, "lowest_plasma_frequency_eV": 4.45, "highest_plasma_frequency_eV": 4.81, "resistivity_times_mean_free_path_along_best_axis_1e-16_ohm_m2": 14.8, "resistivity_times_mean_free_path_along_worst_axis_1e-16_ohm_m2": 17.6}, "ground_state": {"method": "r²SCAN", "program": "dft", "energy_above_hull_meV_per_atom": 0, "magnetic_order": "antiferromagnetic", "kind_of_order_is_decided_in_this_method": false}, "notes_on_the_results": {"notes": ["The plasma frequency is 4.81 eV in the ab plane and 4.45 along c, with a root mean square of 4.69. On their own k-mesh, these sums have 0.44 states per eV and atom at the Fermi level.", "The resistivity times λ is 14.8 × 10⁻¹⁶ Ω m² in the ab plane and 17.6 along c, with a harmonic mean of 15.6.", "The remaining notes are on the crystal's structure and ground state.", "The magnetic order is undecided, since the lowest states are too close to rank with confidence. Only some starts reach its moments, and DFT often gives such a metal moments that the real one lacks, so this one's may not be real."]}, "run_times": {"this_property": ["r²SCAN single point with band energies, 7 runs (12 atoms, 484 k-points, spin-polarised): from 32 s (bands at 56 k-points) to 65 s (bands at 240 k-points) on 16 vCPUs (Intel Xeon), summing to 5.8 min.", "BoltzTraP2, band interpolation and Boltzmann transport, 3 runs (12 atoms, 22 bands): from 23 s (56 irreducible k-points) to 26 s (102 irreducible k-points) on 4 vCPUs (AMD EPYC), summing to 72 s.", "Together these used 97 vCPU-minutes."]}}